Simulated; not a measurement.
{"formula": "Ti", "space_group": "P6_3/mmc", "property": "the elastic constants, and the bulk, shear and Young's moduli, in a hybrid", "method": {"name": "small strains in a hybrid, starting from the crystal as relaxed in B3LYP", "program": "dft", "run_in": "B3LYP", "as_run": ["The DFT code strained the relaxed crystal in B3LYP. Its stresses are corrected for a coarse k-mesh by runs of r²SCAN. r²SCAN has next to no gap there, so that correction is rough. With unscreened exchange a metal's shear constants may be further off."], "in_general": "The crystal is strained slightly along each independent direction, in the hybrid that relaxed it and its own magnetic order. Each cell's atoms are relaxed on a coarse k-mesh, and r²SCAN's change of stress on a fine one corrects for that, except in a magnetic or correlated insulator, or where a strain nearly closes r²SCAN's gap. The moduli are Hill's means at 0 K. The DFT code relaxes the crystal and each strained cell's atoms, and gives the stresses. Our own scripts combine them and fit the constants.", "caveats": ["Those differ slightly, which adds to the error of any difference between the runs, and can by itself fail a check."]}, "caution": "Some of these results are doubtful; see the notes after them.", "values": {"bulk_modulus_in_GPa": 121, "shear_modulus_in_GPa": 70, "Young's_modulus_in_GPa": 177}, "structure": {"cell": {"a": 2.939, "c": 4.656}, "sites": [["Ti", "2c", "1/3", "2/3", 0.25]], "relaxed_in": "B3LYP", "starting_structure": "a measured one from the Crystallography Open Database"}, "notes_on_the_results": {"notes": ["The DFT code strained the relaxed crystal in B3LYP. Its stresses are corrected for a coarse k-mesh by runs of r²SCAN. r²SCAN has next to no gap there, so that correction is rough. With unscreened exchange a metal's shear constants may be further off.", "Elastic constants in GPa (atoms relaxed under strains of about 2%, x along a and y in the plane of a and b): C₁₁ = 217, C₁₂ = 70.0, C₁₃ = 77.5, C₃₃ = 208, C₄₄ = 70.0.", "A polycrystal, by Hill's mean: bulk modulus 121 GPa, shear modulus 70.5 GPa, Young's modulus 177 GPa, Poisson's ratio 0.26.", "With 2,250 k-points on the coarse mesh in place of 1,521, the bulk and shear moduli are 121 and 68.0 GPa, and single strains' stiffnesses move by up to 7%.", "Held at the hybrid's lattice and not its own, and with its atoms relaxed, r²SCAN gives a bulk modulus of 115 GPa and a shear modulus of 53.5 GPa."], "on_the_method": {"caveats": ["With 2,250 k-points on the coarse mesh in place of 1,521, the bulk and shear moduli are 121 and 68.0 GPa, and single strains' stiffnesses move by up to 7%."]}}, "run_times": {"this_calculation": ["r²SCAN relaxation in a fixed cell for the elastic constants, 5 runs (2 atoms, 14,112 k-points): from 7 s (1 step) to 73 s (3 steps) on 16 vCPUs, summing to 2.5 min.", "B3LYP relaxation in a fixed cell for the elastic constants, 4 runs (2 atoms, 1,521 k-points): from 51 s (1 step) to 16 min (9 steps) on 16 vCPUs (Intel Xeon), summing to 31 min.", "r²SCAN single point for the elastic constants, 8 runs (2 atoms): from 4 s (1,521 k-points) to 10 s (2,250 k-points) on 4 vCPUs (Intel Xeon), summing to 56 s.", "r²SCAN single point for the elastic constants, 2 runs (2 atoms, 14,112 k-points): 9 s each on 4 vCPUs (Intel Xeon).", "r²SCAN single point for the elastic constants, 2 runs (2 atoms, 14,112 k-points): 8 to 10 s each on 16 vCPUs (AMD EPYC).", "B3LYP single point for the elastic constants, 4 runs (2 atoms, 2,250 k-points): 66 s to 2.6 min each on 16 vCPUs, summing to 7.1 min.", "Together these used 11 vCPU-hours."]}}